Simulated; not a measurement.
{"formula": "Li3FeIrO5", "space_group": "P-1", "property": "relaxed structure and formation energy", "method": {"name": "r²SCAN+U (U = 2.5 eV on Fe)", "program": "dft", "known_error": "On oxides and halides with a U in our tests, it missed measured formation enthalpies by 0.03 eV per atom and volumes by 1% on average. Its competing phases and elements may have used any of our builds. Put on one zero, their energies agreed within 0.13 meV per atom in nine of ten, but about one magnetic run in fifty ended in another state."}, "notes": ["DFT took every step of the relaxation. No distortion of lower symmetry was looked for, except any that an order of spins or orbitals brings, so the crystal may be unstable against one.", "The values with spin–orbit coupling rest on a further run, with no atom moved and the spins started along c. All the others leave it out.", "The hull is built from a list of measured and predicted phases of these elements, in the same method. Most of those were relaxed by a learned potential and then loosely by DFT, which in a few left the potential's cell as it was.", "The energies of the metals with a U, and of O₂, F₂ and Cl₂, each have a shift that is fitted to measured formation enthalpies.", "A label such as Li1 counts that element's sites, in the structure's order.", "The formation energy is relative to bcc Li, Fe's fitted energy, fcc Ir and O₂'s fitted energy.", "Our list of phases has no other structure of this formula, so none was compared.", "Its gap is called direct or indirect in the zone of the magnetic cell, which is twice as large as the crystal's primitive cell and folds its bands.", "In our tests on oxides, the gap in r²SCAN with a U missed measured ones by 0.5 eV on average, and was about as often too wide as too narrow.", "r²SCAN+U can choose the wrong magnetic order, or give one to a crystal that really has none."], "caution": "Some of these results are doubtful; see the notes after them.", "values": {"formation_energy_eV_per_atom": -1.73, "energy_above_hull_meV_per_atom": 28, "band_gap_eV": 0.46, "gap_is_direct": false, "least_direct_gap_eV": 0.48, "density_g_per_cm3": 6.43, "volume_Å3_per_atom": 9.01, "magnetic_order": "antiferromagnetic", "kind_of_order_is_decided_in_this_method": true, "net_moment_μB_per_formula_unit": 0.0, "formation_energy_with_spin_orbit_eV_per_atom": -1.738, "band_gap_with_spin_orbit_eV": 0.43, "dimensions_of_bonding": 3, "is_polar": false, "nearest_neighbours_Å": {"Fe–O": 1.94, "Ir–O": 2.0, "Li–O": 2.0}, "neighbours": {"Li1 and Li2": "6 O at 2.01 to 2.18 Å [LiO₆ octahedron, angles 85 to 95°]", "Li3 and Li4": "6 O at 2.00 to 2.38 Å [LiO₆ octahedron, uneven bonds, angles 82 to 99°]", "Fe": "6 O at 1.94 to 2.13 Å [FeO₆ octahedron, angles 78 to 97°]", "Ir": "6 O at 2.00 to 2.08 Å and 1 Ir at 2.56 Å [IrO₆ octahedron, angles 83 to 101°]", "O1 and O4": "1 Fe at 1.94 to 1.96 Å, 4 Li at 2.00 to 2.18 Å and 1 Ir at 2.07 to 2.08 Å", "O2 and O5": "1 Ir at 2.00 to 2.01 Å, 2 Fe at 2.06 to 2.13 Å and 3 Li at 2.12 to 2.38 Å", "O3": "2 Ir at 2.01 and 2.02 Å and 4 Li at 2.01 to 2.17 Å"}, "shortest_distances_of_other_pairs_Å": {"Li–Li": 2.72, "Li–Fe": 2.74, "Li–Ir": 2.88, "Fe–Ir": 2.96, "Fe–Fe": 3.05}, "lowest_mixture_of_other_formulas": [{"formula": "Li2IrO3", "space_group": "C2/m", "share_of_atoms": 0.6, "formation_energy_eV_per_atom": -1.631, "structure_is_by_analogy": true}, {"formula": "LiFeO2", "space_group": "I4_1/amd", "share_of_atoms": 0.4, "formation_energy_eV_per_atom": -1.949, "structure_is_from": "the Materials Project"}], "energy_above_that_mixture_meV_per_atom": 28, "lower_form_from_a_second_start": {"space_group": "P-1", "cell": {"a": 5.074, "b": 5.904, "c": 6.637, "alpha": 101.65, "beta": 97.53, "gamma": 106.38}, "sites": [["Li", "1a", 0, 0, 0], ["Li", "1c", 0, 0.5, 0], ["Li", "2i", 0.1952, 0.403, 0.3985], ["Li", "2i", 0.3821, 0.7966, 0.8088], ["Fe", "2i", 0.1929, 0.8917, 0.3889], ["Ir", "2i", 0.3961, 0.2968, 0.7992], ["O", "2i", 0.0994, 0.4348, 0.6968], ["O", "2i", 0.1005, 0.9528, 0.6908], ["O", "2i", 0.3224, 0.3644, 0.0871], ["O", "2i", 0.3074, 0.8506, 0.1143], ["O", "2i", 0.4898, 0.2348, 0.5087]]}}, "structure": {"cell": {"a": 5.156, "b": 5.917, "c": 6.584, "alpha": 105, "beta": 97.45, "gamma": 107.49}, "sites": [["Li", "1a", 0, 0, 0], ["Li", "1c", 0, 0.5, 0], ["Li", "2i", 0.1921, 0.4021, 0.4044], ["Li", "2i", 0.3821, 0.8057, 0.8136], ["Fe", "2i", 0.1934, 0.8837, 0.382], ["Ir", "2i", 0.4095, 0.3216, 0.8208], ["O", "2i", 0.1028, 0.444, 0.7009], ["O", "2i", 0.116, 0.9788, 0.6974], ["O", "2i", 0.2943, 0.3413, 0.1049], ["O", "2i", 0.3055, 0.8447, 0.1078], ["O", "2i", 0.4906, 0.2429, 0.5263]], "relaxed_in": "r²SCAN+U (U = 2.5 eV on Fe)", "before_relaxation": {"source": "a calculated one from the Materials Project", "space_group": "P-1", "cell": {"a": 5.182, "b": 5.987, "c": 6.683, "alpha": 103.85, "beta": 97.44, "gamma": 106.94}, "sites": [["Li", "1a", 0, 0, 0], ["Li", "1c", 0, 0.5, 0], ["Li", "2i", 0.192, 0.4003, 0.3991], ["Li", "2i", 0.3855, 0.7987, 0.8089], ["Fe", "2i", 0.195, 0.8879, 0.3868], ["Ir", "2i", 0.4043, 0.3091, 0.8093], ["O", "2i", 0.1013, 0.4382, 0.699], ["O", "2i", 0.1094, 0.9684, 0.6949], ["O", "2i", 0.3048, 0.3519, 0.0987], ["O", "2i", 0.3055, 0.8475, 0.1107], ["O", "2i", 0.4934, 0.2401, 0.5157]]}}, "notes_on_the_results": {"notes": ["Through its 6 O, each Li shares edges with 6 to 8 Li, 2 to 3 Fe and 2 to 4 Ir, and corners with 0 to 6 Li (Li–O–Li 174 to 177°), 0 to 3 Fe and 0 to 4 Ir. Through its 6 O, Fe shares edges with 7 Li, 2 Fe and 3 Ir, and corners with 6 Li. Through its 6 O, Ir shares edges with 8 Li, 3 Fe and 1 Ir, and corners with 6 Li.", "Started from a learned potential's guess instead, DFT relaxes the crystal into another form, with space group P-1 and 9.15 Å³ per atom, which is 3 meV per atom lower. That form is antiferromagnetic, with moments of up to 3.92 μB within atomic spheres.", "Neighbours in that form: Li1 and Li3 have 6 O at 2.08 to 2.23 Å [LiO₆ octahedron, angles 86 to 93°]. Li2 and Li4 have 6 O at 2.06 to 2.27 Å [LiO₆ octahedron, uneven bonds, angles 83 to 97°]. Fe has 6 O at 1.97 to 2.10 Å [FeO₆ octahedron, angles 83 to 95°]. Ir has 6 O at 1.98 to 2.07 Å [IrO₆ octahedron, angles 81 to 97°]. O1 and O4 have 1 Fe at 1.97 to 1.99 Å, 1 Ir at 2.01 to 2.02 Å and 4 Li at 2.08 to 2.14 Å. O2 and O5 have 2 Fe at 2.02 to 2.10 Å, 3 Li at 2.06 to 2.27 Å and 1 Ir at 2.03 to 2.07 Å. O3 has 2 Ir at 1.98 and 2.03 Å and 4 Li at 2.08 to 2.23 Å. The shortest Li–Li distance is 2.84 Å, Fe–Ir 2.88 Å, Li–Fe 2.90 Å, Li–Ir 2.92 Å, Fe–Fe 3.01 Å and Ir–Ir 3.04 Å.", "The other values and the later notes are of the crystal, and not of that form.", "Against the structure on which the magnetic orders were first compared, the lowest one's relaxation strains the crystal by up to 1.7% and shifts atoms by up to 0.08 Å.", "Occupations of the d shells' natural orbitals, out of 1 for each spin, with U = 2.5 eV on Fe: Fe, majority 1.00 × 3, 0.99 × 2 and minority 0.28, 0.25, 0.13, 0.09, 0.08.", "The electrons with a U may settle in several states, and this is the lowest that a search found in this cell."]}, "run_times": {"relaxation_and_ground_state": ["The learned potential PET-OMat, first guess at the structure, which DFT may not use (20 atoms): 12 s on 4 vCPUs (AMD EPYC).", "r²SCAN+U single point, 94 runs: from 7 s (20 atoms, 120 k-points, light settings) to 2.4 min (40 atoms, 320 k-points, spin-polarised) on 16 vCPUs (Intel Xeon), summing to 51 min.", "r²SCAN+U search for the lowest filling of the orbitals, 4 runs (spin-polarised, light settings): from 32 s (40 atoms, 8 k-points) to 2.6 min (20 atoms, 18 k-points) on 4 vCPUs (Intel Xeon), summing to 6.0 min.", "r²SCAN+U relaxation, 10 runs (spin-polarised): from 31 s (20 atoms, 80 k-points, 6 steps) to 93 s (40 atoms, 60 k-points, 10 steps) on 16 vCPUs (Intel Xeon), summing to 10 min.", "r²SCAN+U single point, 2 runs (40 atoms, 60 k-points, spin-polarised, light settings): 42 to 61 s each on 16 vCPUs (Intel Xeon).", "r²SCAN+U single point with band energies, 3 runs (40 atoms, spin-polarised): from 24 s (48 k-points, bands at 14 k-points) to 6.5 min (320 k-points, bands at 195 k-points) on 16 vCPUs (Intel Xeon), summing to 9.8 min.", "r²SCAN+U+SOC single point with band energies (40 atoms, 48 k-points, bands at 14 k-points): 2.7 min on 16 vCPUs (Intel Xeon).", "Together these used 20 vCPU-hours."]}}